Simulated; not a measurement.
{"property": "nucleation of a metal on a surface: a small cluster, flat against heaped", "metal": "Mo", "atoms": 2, "substrate": "bare monoclinic WO₃(001)", "series": ["Mo clusters on bare monoclinic WO₃(001), by the number of atoms", "Clusters of 2 atoms on bare monoclinic WO₃(001), by the metal", "Clusters of 2 Mo atoms, by the substrate"], "slab": "The slab was cut from the bulk crystal, with 4 layers of octahedra, of which the lowest 2 are held. Half of the outer W keep their upright O. Its back is bare and relaxed. Its cell has 128 atoms. The crystal's relaxed lattice is up to 2.5% from the measured one (Acta Cryst. B 25, 1420), and the slab's W planes lie 3 to 4% further apart than in that relaxed crystal. A metal can give electrons to this oxide's low empty band. Its energies would then depend more on the cell, the k-mesh and any self-trapping, which weren't tested here.", "method": "Plane-wave PAW DFT, with a dipole correction, a 2×2 k-mesh and 0.03 eV of Gaussian smearing, from which the energies are extrapolated to none. r²SCAN+rVV10 (cutoff 570 eV) chose the structures. PBEsol (510 eV) and rev-vdW-DF2 (510 eV) relaxed those again wherever they give a value, with no wider search. All are on r²SCAN+rVV10's lattice. HSE06+D3(BJ) (510 eV) gives single points on r²SCAN+rVV10's structures. In the DFT code each final energy had a search for lower electronic states with collinear spins, which doesn't try every magnetic order. There is no spin–orbit, zero-point or thermal term, and no vibrations were calculated. The free atom is in each method's lowest state, which needn't be the real atom's.", "search": "The learned potentials PET-MAD-S v1.6.0 and PET-OMat-S v1.0.0 (with D3) and a third one relaxed 406 random, grown and altered starts, some of them as deep as the lone adatom, and any that split or came within 4.3 Å of its periodic image was dropped. r²SCAN+rVV10 at 450 eV on a 1×1 k-mesh shifted off Γ began to relax 25 of their low structures, and went on with 10, of which 2 had the full settings. A potential also chose some of the relaxations' steps, but every structure here ends on DFT's own forces (at most 0.06 eV/Å, or 0.08 in the other relaxed methods).", "definitions": "A cluster is heaped if an atom sits on top of others, or stands over 1.2 Å above one and clearly further from the slab, so an upright one counts. Any other is called flat, and can be tilted, puckered or even three-dimensional. Either may be a saddle. One under which a bond of the slab has parted counts apart, as reacted. Reactions, alloying and defects weren't searched for. But for their difference, the energies are of the lower of flat and heaped, and a positive binding is a gain.", "known_errors": "This method missed our own marks against measurements. In r²SCAN+rVV10, dimers' binding on metals had a median error of 47% (0.09 eV; always guessing the measured median gives 34%), too strong in 6 of 14, with the right sign in 10 of 11 changes over 0.1 eV. Lone atoms' binding, nearly all on metals, had a median error of 26% (0.53 eV; always guessing the measured median gives 15%), too strong in 21 of 26, with the right sign in 48 of 62 changes over 0.1 eV. Whether the flat cluster of six is the lower gave the observed wetting in 50 of 59 pairs, and wrongly said 'wets' in 9 and 'does not wet' in 0, while guessing that metals alone are wetted gets 50. No nitride, silica or passivated face was among these. A search of twice the effort from another seed, on 25 random pairs of this sort, ended over 0.1 eV lower for 8 of 129 structures and as much higher for 1 (by at most 1.2 eV, or 11% of that one's binding against free atoms). It found 6 forms that the first hadn't, and missed 3. With a denser mesh (and a metal one layer thicker) or a wider sheet, the binding per atom of 12 clusters of four against free atoms moved by at most 0.09 eV (2%). Heaped less flat moved by at most 0.11 eV (10% of its mean size), but for one case whose new search missed the lowest heap, by 2.0 eV.", "doubts": ["Some of these results are doubtful; see the notes after them."], "energies_eV": {"heaped less flat, for the whole cluster (positive if flat is lower)": {"r²SCAN+rVV10": 0.5, "PBEsol": 0.72, "rev-vdW-DF2": 0.72, "HSE06+D3(BJ)": 0.07}, "binding per atom, against lone adatoms": {"r²SCAN+rVV10": -0.43, "PBEsol": -0.55, "rev-vdW-DF2": -0.27, "HSE06+D3(BJ)": -0.35}, "binding of the last atom, against a lone adatom": {"r²SCAN+rVV10": -0.85, "PBEsol": -1.09, "rev-vdW-DF2": -0.54, "HSE06+D3(BJ)": -0.69}, "energy per atom over the bulk metal": {"r²SCAN+rVV10": 1.83, "PBEsol": 1.76, "rev-vdW-DF2": 1.78}, "binding per atom, against free atoms": {"r²SCAN+rVV10": 4.16, "PBEsol": 5.36, "rev-vdW-DF2": 4.98, "HSE06+D3(BJ)": 3.49}}, "agreement_on_the_sign": {"heaped less flat, for the whole cluster (positive if flat is lower)": "all 4 methods agree", "binding per atom, against lone adatoms": "all 4 methods agree"}, "structures_in_r²SCAN+rVV10": {"surface_cell_ang": [[10.42, 0.0], [-0.04, 10.42]], "flat": {"shape": "a line", "raised_atoms": 0, "distances_between_neighbours_ang": [2.29], "each_atom's_nearest_in_the_slab_ang": ["O 1.97, O 2.03, O 2.23", "O 1.97, O 2.07, O 2.17"], "heights_over_the_clean_slab's_highest_atom_but_H_ang": [-0.41, -0.25], "largest_move_of_a_slab_atom_but_H_ang": 1.18, "bader_charge_e": 2.39, "atoms'_Hirshfeld_moments_muB": [-0.2, 1.0], "moment_of_the_cell_muB": 1.0, "work_function_eV": 4.17, "binding_within_the_cluster_lifted_off_and_frozen_eV": 2.16, "binding_of_that_frozen_cluster_to_the_slab_eV": 6.16, "distance_to_its_periodic_image_ang": 8.1, "atoms_from_its_middle_ang": ["Mo -0.03 -1.14 -0.08", "Mo 0.03 1.14 0.08"], "nearest_slab_atoms_ang": ["O -0.57 1.44 -1.77", "O -1.16 -1.09 -1.70", "O 1.80 -2.02 -0.25", "O 2.00 1.74 -0.12", "O -1.98 1.94 0.11", "O -1.79 -2.50 0.15", "W 0.42 -0.16 -2.52", "O 1.32 -1.71 -2.69", "W -2.38 -2.72 -1.51", "W -2.39 2.48 -1.55", "O 1.89 0.93 -2.54", "O 1.31 3.62 -1.72"]}, "heaped": {"shape": "a line", "raised_atoms": 1, "distances_between_neighbours_ang": [2.16], "each_atom's_nearest_in_the_slab_ang": ["O 1.98", "O 2.07, O 2.07, O 2.11, O 2.12"], "heights_over_the_clean_slab's_highest_atom_but_H_ang": [1.07, -0.7], "largest_move_of_a_slab_atom_but_H_ang": 0.62, "bader_charge_e": 2.09, "atoms'_Hirshfeld_moments_muB": [2.1, -1.0], "moment_of_the_cell_muB": 1.5, "work_function_eV": 4.15, "binding_within_the_cluster_lifted_off_and_frozen_eV": 2.41, "binding_of_that_frozen_cluster_to_the_slab_eV": 5.4, "distance_to_its_periodic_image_ang": 9.4, "atoms_from_its_middle_ang": ["Mo 0.08 -0.62 0.89", "Mo -0.08 0.62 -0.89"], "nearest_slab_atoms_ang": ["O 0.05 -2.20 -0.30", "O 1.10 -0.63 -2.04", "O -0.58 2.60 -0.57", "O -1.46 -0.70 -1.80", "O 1.43 1.80 -1.77", "O -1.25 1.64 -2.80", "W -0.20 3.23 -2.24", "W -0.04 -2.24 -2.14", "W 2.54 0.56 -2.72", "W -2.73 0.44 -2.72"]}}, "states_in_HSE06+D3(BJ)": {"flat": {"moment_of_the_cell_muB": 0.5, "work_function_eV": 4.07}, "heaped": {"moment_of_the_cell_muB": 1.5, "work_function_eV": 4.11}, "clean slab": {"band_edges_from_the_vacuum_on_a_2x2_mesh_through_Gamma_eV": [-9.0, -6.79]}, "D3's_part_of_heaped_less_flat_which_can_jump_with_coordination_eV": 0.18}, "lone_adatom": {"binding_against_the_free_atom_eV": {"r²SCAN+rVV10": 4.58, "PBEsol": 5.91, "rev-vdW-DF2": 5.25, "HSE06+D3(BJ)": 3.83}, "in_r²SCAN+rVV10": {"each_atom's_nearest_in_the_slab_ang": ["O 1.95, O 1.96, O 1.98, O 2.04, O 2.05"], "heights_over_the_clean_slab's_highest_atom_but_H_ang": [-1.17], "largest_move_of_a_slab_atom_but_H_ang": 0.45, "bader_charge_e": 1.96, "atoms'_Hirshfeld_moments_muB": [1.0], "moment_of_the_cell_muB": 1.0, "work_function_eV": 5.32}}, "free_atom's_unpaired_electrons": {"r²SCAN+rVV10": 6.0, "PBEsol": 6.0, "rev-vdW-DF2": 6.0, "HSE06+D3(BJ)": 6.0}, "bulk_metal_cohesive_energy_eV": {"r²SCAN+rVV10": 5.99, "PBEsol": 7.12, "rev-vdW-DF2": 6.76}, "clean_slab_in_r²SCAN+rVV10": {"band_edges_from_the_vacuum_on_a_2x2_mesh_through_Gamma_eV": [-8.25, -6.91]}, "notes_on_the_results": {"doubts": ["The lone adatom lies 1.2 Å below the slab's highest atom but H, and so in the surface or a hollow of it.", "Under the flat cluster, a slab atom over 4.5 Å away moved by 0.5 Å, so its energy may include a change of the surface itself.", "An atom of the heaped cluster lies 0.7 Å below the slab's highest atom but H, and so in the surface or a hollow of it.", "With 1 Mo a reacted structure lies lower in r²SCAN+rVV10, so the intact ones that the energies use are only metastable.", "The program questioned the state or energy of the lone adatom in HSE06+D3(BJ) (dispersion_reference_change), the flat cluster in HSE06+D3(BJ) (dispersion_reference_change), the heaped cluster in HSE06+D3(BJ) (dispersion_reference_change) and the clean slab in HSE06+D3(BJ) (dispersion_reference_change)."]}, "run_times": ["relaxations with a learned potential, and not DFT, 6 runs (129 to 130 atoms): 1 to 20 s each on one shared H100.", "search for a cluster's structures on the learned potential PET-MAD-S v1.6.0, 2 runs (129 to 130 atoms): 995 to 1,489 s each on 8 vCPUs (AMD EPYC).", "search for a cluster's structures on the learned potential PET-OMat-S v1.0.0, 2 runs (129 to 130 atoms): 556 to 1,418 s each on 8 vCPUs (AMD EPYC, Intel Xeon).", "r²SCAN+rVV10 points of a first look at a cluster, in the DFT code, 14 runs (129 to 130 atoms): 274 to 2,133 s each on 8 vCPUs (AMD EPYC, AMD EPYC 9755, Intel Xeon).", "r²SCAN+rVV10 points of a first look at a cluster (first steps chosen on PET-MAD-S v1.6.0, corrected to them), in the DFT code, 16 runs (129 to 130 atoms): 353 to 1,377 s each on 8 vCPUs (AMD EPYC, AMD EPYC 9755, Intel Xeon).", "r²SCAN+rVV10 points of a first look at a cluster (first steps chosen on PET-OMat-S v1.0.0, corrected to them), in the DFT code, 5 runs (129 to 130 atoms): 417 to 819 s each on 8 vCPUs (AMD EPYC, AMD EPYC 9755, Intel Xeon).", "r²SCAN+rVV10 points that relax a cluster (first steps chosen on PET-MAD-S v1.6.0, corrected to them), in the DFT code, 9 runs (129 to 130 atoms): 523 to 3,937 s each on 8 vCPUs (AMD EPYC, AMD EPYC 9755, Intel Xeon).", "r²SCAN+rVV10 points that relax a cluster (first steps chosen on PET-OMat-S v1.0.0, corrected to them), in the DFT code, 2 runs (129 to 130 atoms): 2,627 to 2,628 s each on 8 vCPUs (AMD EPYC, Intel Xeon).", "r²SCAN+rVV10 points that relax a cluster, in the DFT code, 4 runs (130 atoms): 452 to 965 s each on 8 vCPUs (AMD EPYC, Intel Xeon).", "r²SCAN+rVV10 points that relax a cluster, with the search for lower states (first steps chosen on PET-MAD-S v1.6.0, corrected to them), in the DFT code, 3 runs (129 to 130 atoms): 2,328 to 3,823 s each on 16 vCPUs (Intel Xeon, Intel Xeon 6975P-C).", "r²SCAN+rVV10 points that relax a cluster, with the search for lower states, in the DFT code (130 atoms): 2,253 s on 16 vCPUs (Intel Xeon 6975P-C).", "search for a cluster's structures at the lone adatom's depth, on the learned potential PET-MAD-S v1.6.0 (130 atoms): 327 s on 16 vCPUs (AMD EPYC).", "search for a cluster's structures at the lone adatom's depth, on the learned potential PET-OMat-S v1.0.0 (130 atoms): 124 s on 16 vCPUs (Intel Xeon).", "PBEsol points that relax a cluster, with the search for lower states (first steps chosen on PET-MAD-S v1.6.0, corrected to them), in the DFT code, 2 runs (129 to 130 atoms): 363 to 794 s each on 16 vCPUs (AMD EPYC).", "rev-vdW-DF2 points that relax a cluster, with the search for lower states (first steps chosen on PET-MAD-S v1.6.0, corrected to them), in the DFT code, 2 runs (129 to 130 atoms): 749 to 1,121 s each on 16 vCPUs (AMD EPYC, Intel Xeon).", "HSE06+D3(BJ) single point of a cluster on its slab, with the search for lower states, in the DFT code, 3 runs (129 to 130 atoms): 89 to 127 s each on one H100.", "r²SCAN+rVV10 single points of a cluster lifted off its slab, with the search for lower states, in the DFT code, 2 runs (2 atoms): 65 to 226 s each on 8 vCPUs (AMD EPYC, Intel Xeon).", "PBEsol points that relax a cluster, with the search for lower states, in the DFT code (130 atoms): 739 s on 16 vCPUs (AMD EPYC).", "rev-vdW-DF2 points that relax a cluster, with the search for lower states, in the DFT code (130 atoms): 647 s on 16 vCPUs (AMD EPYC).", "r²SCAN+rVV10 relaxation of a clean slab (128 atoms): 417 s on 16 vCPUs (AMD EPYC).", "test of whether clusters break a slab's bonds, on the learned potential PET-MAD-S v1.6.0 (132 atoms): 371 s on 4 vCPUs (Intel Xeon).", "test of whether clusters break a slab's bonds, on the learned potential PET-OMat-S v1.0.0 (132 atoms): 279 s on 4 vCPUs (Intel Xeon).", "drawing of a cluster's random starts, 14 runs (129 to 134 atoms): 3 to 4 s each on 4 vCPUs (AMD EPYC).", "PBEsol relaxation of a clean slab, 2 runs (128 atoms): 97 to 376 s each on 16 vCPUs (AMD EPYC).", "rev-vdW-DF2 relaxation of a clean slab, 2 runs (128 atoms): 125 to 245 s each on 16 vCPUs (AMD EPYC, Intel Xeon 6975P-C).", "r²SCAN+rVV10 single point of a clean slab, with the search for lower states, in the DFT code (128 atoms): 325 s on 16 vCPUs (Intel Xeon).", "r²SCAN+rVV10 states of a free atom in the DFT code (1 atoms): 34 s on 8 vCPUs (AMD EPYC).", "r²SCAN+rVV10 relaxation of a bulk metal in the DFT code (1 atoms): 11 s on 8 vCPUs (AMD EPYC).", "r²SCAN+rVV10 single point of a clean slab, for its band edges, in the DFT code (128 atoms): 28 s on 32 vCPUs (Intel Xeon).", "PBEsol single point of a clean slab, with the search for lower states, in the DFT code (128 atoms): 349 s on 16 vCPUs (Intel Xeon).", "PBEsol states of a free atom in the DFT code (1 atoms): 13 s on 8 vCPUs (AMD EPYC).", "PBEsol relaxation of a bulk metal in the DFT code (1 atoms): 8 s on 8 vCPUs (AMD EPYC).", "rev-vdW-DF2 single point of a clean slab, with the search for lower states, in the DFT code (128 atoms): 289 s on 16 vCPUs (AMD EPYC 9755).", "rev-vdW-DF2 states of a free atom in the DFT code (1 atoms): 24 s on 8 vCPUs (AMD EPYC).", "rev-vdW-DF2 relaxation of a bulk metal in the DFT code (1 atoms): 8 s on 8 vCPUs (AMD EPYC).", "HSE06+D3(BJ) single point of a clean slab, with the search for lower states, in the DFT code (128 atoms): 2,137 s on 32 vCPUs (Intel Xeon).", "HSE06+D3(BJ) states of a free atom in the DFT code (1 atoms): 25 s on 8 vCPUs (AMD EPYC).", "HSE06+D3(BJ) single point of a clean slab, for its band edges, in the DFT code (128 atoms): 59 s on 32 vCPUs (AMD EPYC)."]}